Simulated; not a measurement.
{"formula": "Sc13Mg3", "space_group": "Amm2", "property": "Bader charges", "method": {"name": "r²SCAN, with Bader's analysis of the density", "program": "our DFT code", "known_error": "In our tests on over 100 crystals, our DFT code's and VASP's mean charges of an element differed by 0.01 e in the median, and by about 0.3 e at most, in perchlorates, where our DFT code's match a calculation with all the electrons."}, "notes": ["Sites are numbered by element in the order of the structure's list, and are given only where an element's atoms differ by 0.05 e or more.", "A Bader charge is not an oxidation state: in a salt it's usually smaller, and in an alloy it also counts how the atoms share the space.", "Our own script averages the atoms' charges, and gives any maximum of the density on a bond between two like atoms of a non-metal or metalloid to those atoms.", "Electrons between the atoms, as in an electride, count as an atom's unless the density has a maximum there.", "The remaining notes are on the crystal's structure and ground state.", "r²SCAN can give a metal moments that are too large, or that the real one lacks, and can choose the wrong order."], "caution": "Some of these results are doubtful; see the notes after them.", "values": {"mean_charges_e": {"Sc": null, "Mg": -0.35}, "charges_of_unlike_sites_e": {"Mg1": -0.08, "Mg2": -0.48}, "mean_basin_volumes_Å3": {"Sc": 23.5, "Mg": 24.8}, "electrons_outside_the_atoms_per_formula_unit": null}, "structure": {"cell": {"a": 6.528, "b": 10.638, "c": 11.311}, "sites": [["Sc", "2a", 0, 0, 0], ["Sc", "2a", 0, 0, 0.5002], ["Sc", "2b", 0.5, 0, 0.4994], ["Sc", "4c", 0.2457, 0, 0.7523], ["Sc", "4d", 0, 0.2548, 0.8287], ["Sc", "4e", 0.5, 0.2476, 0.8379], ["Sc", "8f", 0.2502, 0.2468, 0.5828], ["Mg", "2b", 0.5, 0, 0.0039], ["Mg", "4c", 0.2544, 0, 0.2451]], "relaxed_in": "r²SCAN", "starting_structure": "a calculated one from the Alexandria database"}, "ground_state": {"method": "r²SCAN", "program": "our DFT code", "energy_above_hull_meV_per_atom": 40, "magnetic_order": "ferromagnetic"}, "notes_on_the_results": {"notes": ["The density has maxima away from the nuclei, whose 1.57 electrons per formula unit belong to no atom.", "Some are so faint that a small change of the density could remove them. Sc has +0.20 e with them and about +0.08 without, so its charge is not settled.", "The basins leave out 3% of the cell, where the density is under 0.001 electrons per bohr³ or belongs to no atom."]}, "run_times": {"this_property": ["Our DFT code, r²SCAN single point with Bader charges (16 atoms, 250 k-points, spin-polarised): 2.6 min on 16 vCPUs (AMD EPYC)."]}}